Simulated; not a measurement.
{"formula": "YCuTe2", "space_group": "P3m1", "property": "point defect", "of": {"defect": "interstitial Te"}, "method": {"name": "r²SCAN+rVV10 supercell at one k-point, searched from several starting structures in PBEsol, corrected for its size, and set against HSE06's band edges", "program": "VASP 6.6.1, with our DFT code for the band edges and the permittivity, and pydefect 0.10.1 for the correction"}, "notes": ["Charges from 0 to −2 were calculated, in a supercell of 48 atoms whose images lie 11.0 Å apart. There, at one mean-value k-point, away from Γ, VASP relaxed nine defect structures with PBEsol, and then, with r²SCAN+rVV10, the best at each charge that the defect held. A relaxation stops, often at its first step in the second functional, once it is predicted to gain under 4 meV more in the first or 8 meV in the second, and that gain is counted. One that runs out of steps may have up to 50 meV left. The size correction (after Kumagai and Oba) uses a static permittivity of 13.5 to 18.2 by axis.", "Only its likeliest places were calculated, so a lower one may have been missed. Only the nearest neighbours are listed, so longer bonds may be left out.", "The remaining notes are on the crystal's structure and ground state.", "r²SCAN+rVV10 puts Cu's and Ag's filled d levels too high, so such a compound's gap is typically 0.6 to 1.1 eV too narrow, and can close.", "With spin–orbit coupling a gap in r²SCAN+rVV10 is usually too narrow, so it needn't be nearer the real one than the gap without."], "caution": "The crystal's structure or ground state is in some doubt; see the notes after the results.", "structure": {"cell": {"a": 4.323, "c": 6.856}, "sites": [["Y", "1a", 0, 0, 0], ["Cu", "1b", "1/3", "2/3", 0.3732], ["Te", "1b", "1/3", "2/3", 0.7523], ["Te", "1c", "2/3", "1/3", 0.2771]], "relaxed_in": "r²SCAN+rVV10", "starting_structure": "a calculated one from the Open Quantum Materials Database"}, "values": {"host_band_gap_eV": 1.13, "stable_charges": [0], "further_charges_may_be_stable": true, "transition_levels": [], "formation_energy_with_fermi_level_at_valence_band_top_eV": {"0": 2.56, "-1": 4.04, "-2": 4.96}, "formation_energy_with_fermi_level_in_mid_gap_eV": 2.56, "growth_for_these_energies": {"favours_the_defect": "most", "chemical_potentials_from_elements_at_0_K_eV": {"Te": -0.19}, "in_equilibrium_with": ["the phases into which the crystal would decompose, in its place", "elemental Cu", "solid Cu₇Te₄ from OQMD"]}}, "ground_state": {"method": "r²SCAN+rVV10", "program": "our DFT code", "energy_above_hull_meV_per_atom": 29, "magnetic_order": "none"}, "notes_on_the_results": {"notes": ["Aligned by the mean electrostatic potential, HSE06's valence-band top lies 0.28 eV below r²SCAN+rVV10's, and its conduction-band bottom 0.09 eV above r²SCAN+rVV10's, whose gap is 0.76 eV with the supercell's settings. These values leave out spin–orbit coupling, which narrows the ground state's gap by 0.23 eV. Unless it is said below, a deep level stays put while those edges move, so its depth changes by that edge's shift.", "The defect is neutral at every Fermi level, with no level in the gap. No negative state was found to be stable in the gap (though the crossing (0/−2) lies only 0.08 eV inside the conduction band).", "At a charge of 0, it has 2 Te at 2.73 to 3.23 Å, 2 Y at 2.89 to 3.07 Å and 1 Cu at 3.05 Å, and one Te atom has moved 1.4 Å away from it.", "At a charge of −2 it or the atoms near it can rearrange, but the best such structure that was found misses being stable by 0.15 eV where it comes nearest: it has 2 Cu at 2.57 Å, 2 Y at 3.00 to 3.06 Å and 1 Te at 3.11 Å, and one Te atom has moved 1.0 Å away from it.", "These energies put the crystal 29 meV per atom above its competing phases of other formulas, which is within the functional's error, so it is taken as level with them, which narrows the chemical potentials' range or fixes them. From its element at 0 K, whatever else that would form, it costs 0.19 eV less.", "No run was made at a positive charge, since the search stops where PBEsol shows no level of the defect's own for more holes, so such a state isn't ruled out.", "The remaining notes are on the crystal's structure and ground state.", "Another structure of this formula, one from the Materials Project in space group P2/m, lies 7 meV per atom below the crystal."], "on_the_method": {"known_error": "This sort of defect wasn't checked systematically, but donors' levels deeper than 0.1 eV were 0.4 eV from measured ones on average, and anion vacancies' 0.6 eV; formation energies were 0.5 eV off for Schottky and Frenkel pairs, nearly all in halides, and a like calculation of neutral oxygen vacancies was 0.8 eV off."}}, "run_times": {"this_property": ["Our DFT code, r²SCAN single point, 2 runs (4 atoms): 6 s (108 k-points) and 9 s (450 k-points) on 4 vCPUs (AMD EPYC).", "Our DFT code, r²SCAN single point with band energies, 3 runs (4 atoms, 243 k-points): from 10 s (bands at 12 k-points) to 15 s (bands at 142 k-points) on 4 vCPUs (AMD EPYC), summing to 36 s.", "Our DFT code, HSE06 single point with band energies (4 atoms, 196 k-points, bands at 3 k-points): 43 s on 16 vCPUs (AMD EPYC).", "Our DFT code, HSE06 single point (4 atoms, 196 k-points): 27 s on 16 vCPUs (AMD EPYC).", "Our DFT code, r²SCAN single point with band energies (4 atoms, 240 k-points, bands at 4 k-points): 5 s on 4 vCPUs (AMD EPYC).", "Our DFT code, r²SCAN DFPT Γ-point phonons, permittivity and Born charges with their ground state (4 atoms, 196 k-points, 700-point k-mesh for the density and further k-points of its own for the field's response): 81 s on 4 vCPUs (AMD EPYC).", "pydefect, finite-size charge corrections, 6 runs: 2 s each on 4 vCPUs (Intel Xeon), summing to 12 s.", "Its runs, timed or not, include those on the perfect crystal, and any on an element, but not those behind its hull of competing phases."]}}